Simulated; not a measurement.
{"material": "amorphous Si₆₅Ta₃₅ oxynitride with 23% N", "family": "silicate, aluminate and oxynitride glasses", "design": {"Al": 0, "Mg": 0, "Sr": 0, "La": 0, "Y": 0, "Sc": 0, "Ta": 35, "Ti": 0, "nitrogen": 23}, "nominal_atomic_percent": {"Si": 22.03, "Ta": 11.86, "O": 50.9, "N": 15.21}, "method": "A learned potential (a NEP fitted to r²SCAN) cooled 16 melts of about 399 atoms from 3884 K at 7 K/ps in LAMMPS. Anions were kept from pairing in the melts, and any percentage of N in the name is of the anions. The densities and neighbours are the potential's, at 300 K, over the 16 that stayed amorphous. The mean coordination counts the anions around a cation, which lie within 2.1 Å of Si and 2.6 Å of Ta, or 0.1 Å more for nitrogen. The neighbours are counted in the same way. The rest are means over small cells, which the potential quenched faster. r²SCAN in the DFT code relaxed the atoms without spin, in a cell whose volume the potential had set, and HSE06 was run on the result. A gap lies between a cell's highest filled and lowest empty levels at Γ, so tail and defect states count. The formation energy is from the elements' crystals and O₂ and N₂ molecules, with no correction. The quench is many orders of magnitude faster than any real melt's, and the glass has no hydrogen or pores, so a deposited film may be denser or lighter. This composition may crystallise, unmix or lose nitrogen when it is really melted.", "check_against_measurements": {"summary": "This method's density was compared with 56 measurements on bulk silicate, aluminate and oxynitride glasses, of which 23 were new after the potential's last refit. It was 4% low on average and 11% low at worst, in the only glass with Ta, and a change between two glasses was off by 3.7% (root mean square). Only one glass had Ti, and every one with nitrogen also had Mg, Sr, Sc, Y or La. The number density is the same quantity over the known mean mass, so it has the same errors. No deposited film was compared, and nor was any gap, formation energy or coordination number.", "properties": {"density": {"bar": "met", "least_change_taken_as_resolved": "8%"}, "number density": {"bar": "met", "least_change_taken_as_resolved": "8%"}}}, "density_g_per_cm3": {"mean": 4.282, "standard_error": 0.021}, "atoms_per_nm3": {"mean": 68.014, "standard_error": 0.341}, "mean_coordination": {"mean": 4.359, "standard_error": 0.008}, "formation_energy_ev_per_atom": {"mean": -2.4, "standard_error": 0.014}, "r2scan_gap_ev": {"mean": 2.597, "standard_error": 0.208}, "hse06_gap_ev": {"mean": 3.521, "standard_error": 0.209}, "each_glass_density_g_per_cm3": [4.288, 4.176, 4.375, 4.379, 4.481, 4.236, 4.326, 4.181, 4.201, 4.25, 4.28, 4.271, 4.333, 4.295, 4.236, 4.205], "neighbours": {"Si": {"O": {"number": 2.972, "distance_angstrom": 1.632}, "N": {"number": 1.028, "distance_angstrom": 1.725}}, "Ta": {"O": {"number": 3.343, "distance_angstrom": 1.972}, "N": {"number": 1.683, "distance_angstrom": 2.015}}}, "small_cells": {"asked": 6, "relaxed": 6, "with_hse06": 6, "whose_relaxation_ended_early": 0, "with_crystalline_order": 0}, "run_times": ["a learned potential's quench at 7 K/ps in LAMMPS, 4 melts to a run, 4 runs (398 to 401 atoms): 5,250 to 5,423 s each on 4 vCPUs (AMD EPYC).", "a learned potential's quench of 6 small cells in LAMMPS (80 atoms): 223 s on 4 vCPUs (AMD EPYC).", "r²SCAN relaxation, 6 runs (80 to 82 atoms): 44 to 96 s each on 16 vCPUs (AMD EPYC, Intel Xeon).", "r²SCAN single point, 6 runs (80 to 82 atoms): 9 to 11 s each on 16 vCPUs (AMD EPYC).", "HSE06 single point, 6 runs (80 to 82 atoms): 19 to 72 s each on 16 vCPUs (AMD EPYC, Intel Xeon)."]}